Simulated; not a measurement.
{"material": "amorphous Al₀.₇Ta₀.₃O₁.₅₄N₀.₁₇ on GaN", "family": "amorphous insulators on GaN and silicon carbide", "design": {"channel": "GaN", "host": "Al", "guest": "Ta", "share": 0.3, "nitrogen": 0.1}, "what": "one cell of amorphous Al₀.₇Ta₀.₃O₁.₅₄N₀.₁₇", "formula": "Al30Ta13N7O67", "method": "Quenched from the melt with the learned potential PET-MAD, which also gave the vibrations, and relaxed with its cell in r²SCAN (our DFT code). The gap with vibrations is from one snapshot, so its difference from the gap at rest is noisy. A gap is at Γ. It passes over one filled level for every 20 anions, and up to as many empty ones that are spread over fewer than ten atoms. The number of empty levels that are passed over is 0 in r²SCAN, 2 in HSE06, and in dielectric-dependent PBE0 2 at rest and 2 in the snapshot. So those four gaps may not all end on the same level. With no empty level passed over in each, and the same filled ones, the gaps would be 3.86, 4.81, 6.11 and 5.93 eV. Our DFT code is version 0.2.0, and VASP is version 6.6.1, in our patched build r10. PET-MAD gives forces in two ways, as the gradient of its energy and by a quicker direct prediction, which needn't agree with it. This cell was quenched with the gradient, and the glasses in the method's own check against measurements with the direct forces. The optical permittivity is from r²SCAN in VASP.", "check_against_measurements": {"summary": "Barriers for holes were compared with 18 photoemission values from three groups, mostly of simple oxides on GaN. A change of insulator within one group's values was 0.63 eV off, against 1.03 eV for predicting no change, but among the metal oxides alone it was hardly better than predicting no change. Barriers for electrons failed the same check (1.6 eV off, no better than no change), and oxynitrides, the interface's own dipole and the other properties are unchecked.", "properties": {"barrier for holes": {"bar": "missed, with an error in a change of 0.63 eV, where 0.5 was allowed and predicting no change gives 1.03", "least_change_taken_as_resolved": "0.65 eV"}}, "failed": {"barrier for electrons": "an error in a change of 1.63 eV, against a bar of 0.50 and 1.60 for predicting no change"}}, "known_limit": "Against 12 measured cases on GaN and SiC, ten of this method's conduction edges were within about 0.8 eV, as often high as low. MgO's was about 3 eV too low, and that of an oxide of Al and Ti 1.5 eV too high. So a change in the barrier for electrons between insulators was no better than predicting none.", "caveats": ["By our own rule, a cell is partly crystallised if its cations' strongest Bragg peak is over half a perfect crystal's. Glassy ones have 0.15 to 0.4 of it, and some lie between.", "The hybrid's gaps of these glasses can miss those of real films by about 2 eV either way. Silica's is 9.9 eV against a measured 8.9 (Afanas'ev and Stesmans, 2000), and MgO's barriers on GaN are 2.3 eV for holes and 0.1 for electrons, against a measured 1.2 and 2.8 (Supardan and colleagues, 2019)."], "quench_ps": 13.8, "partly_crystallised": false, "density_g_cm3": 4.791, "optical_permittivity_zz": 3.205, "gap_ev": {"r2scan": 3.863, "hse06": 5.058, "dielectric_dependent_pbe0": 6.372, "dielectric_dependent_pbe0_with_vibrations": 6.189}, "cations": {"Al": {"anions_around": 4.367, "median_bond_angstrom": 1.8}, "Ta": {"anions_around": 5.077, "median_bond_angstrom": 1.935}}, "largest_force_left_ev_angstrom": 0.048, "structure_from_learned_potential": {"lattice_angstrom": [[11.439, 0.0, 0.0], [0.0, 11.439, 0.0], [0.0, 0.0, 11.439]], "sites_fractional": [["O", 0.1205, 0.1286, 0.7166], ["O", 0.0679, 0.6929, 0.7724], ["O", 0.6159, 0.6268, 0.1524], ["O", 0.538, 0.0713, 0.0145], ["Al", 0.0869, 0.9514, 0.0874], ["Al", 0.4622, 0.5963, 0.8271], ["Al", 0.7662, 0.6787, 0.8096], ["Al", 0.6017, 0.277, 0.2945], ["O", 0.8575, 0.7935, 0.8601], ["O", 0.7739, 0.6827, 0.6525], ["O", 0.3489, 0.7039, 0.8198], ["Al", 0.5784, 0.1749, 0.539], ["O", 0.3482, 0.9504, 0.9722], ["O", 0.6797, 0.3988, 0.7601], ["Al", 0.0595, 0.0028, 0.3585], ["Ta", 0.0019, 0.206, 0.7951], ["Al", 0.6118, 0.6967, 0.6336], ["O", 0.3761, 0.6847, 0.0895], ["O", 0.523, 0.8536, 0.2032], ["Al", 0.1936, 0.3954, 0.8328], ["O", 0.4713, 0.7436, 0.5725], ["Al", 0.8736, 0.9418, 0.9207], ["O", 0.0093, 0.6323, 0.0065], ["Al", 0.419, 0.449, 0.3608], ["O", 0.2208, 0.7225, 0.56], ["O", 0.3845, 0.04, 0.2302], ["Al", 0.0405, 0.4409, 0.4565], ["O", 0.5748, 0.4134, 0.3684], ["O", 0.2089, 0.8676, 0.1412], ["O", 0.4826, 0.2193, 0.8645], ["O", 0.5505, 0.9303, 0.4272], ["O", 0.7512, 0.2932, 0.2533], ["O", 0.0541, 0.3855, 0.7619], ["Al", 0.0327, 0.5359, 0.724], ["O", 0.2373, 0.4927, 0.9432], ["O", 0.0201, 0.5141, 0.3244], ["O", 0.5347, 0.644, 0.3715], ["O", 0.5253, 0.2726, 0.1587], ["O", 0.7779, 0.8453, 0.3215], ["Al", 0.1012, 0.804, 0.5], ["Ta", 0.8235, 0.3022, 0.1091], ["Al", 0.9994, 0.7411, 0.9044], ["O", 0.1227, 0.8497, 0.3548], ["Ta", 0.7885, 0.4362, 0.8725], ["N", 0.7304, 0.1848, 0.0222], ["O", 0.109, 0.9493, 0.5549], ["O", 0.3616, 0.5256, 0.4863], ["O", 0.7857, 0.6083, 0.4169], ["Al", 0.3639, 0.684, 0.4792], ["O", 0.7183, 0.2304, 0.5091], ["Ta", 0.0038, 0.5749, 0.1638], ["Al", 0.6203, 0.5447, 0.0267], ["Ta", 0.2437, 0.2402, 0.4464], ["O", 0.4836, 0.5251, 0.9605], ["N", 0.1732, 0.6176, 0.1767], ["O", 0.9797, 0.5294, 0.5752], ["O", 0.4032, 0.5144, 0.2246], ["O", 0.312, 0.1643, 0.5756], ["Al", 0.6878, 0.0312, 0.0322], ["Al", 0.293, 0.455, 0.6184], ["N", 0.6865, 0.3969, 0.0179], ["Ta", 0.5798, 0.2548, 0.0071], ["O", 0.2215, 0.3651, 0.1381], ["Al", 0.2174, 0.7044, 0.7226], ["O", 0.8186, 0.9515, 0.0704], ["O", 0.9484, 0.3176, 0.4402], ["O", 0.2327, 0.8737, 0.7596], ["O", 0.4923, 0.9279, 0.817], ["Ta", 0.8262, 0.9802, 0.2511], ["O", 0.8894, 0.3126, 0.9023], ["N", 0.182, 0.0868, 0.0869], ["O", 0.6377, 0.8539, 0.646], ["Al", 0.3051, 0.9876, 0.1139], ["Al", 0.629, 0.9619, 0.7527], ["O", 0.2945, 0.3384, 0.7326], ["O", 0.1464, 0.1294, 0.372], ["Al", 0.8699, 0.6322, 0.5503], ["O", 0.3612, 0.3075, 0.3581], ["O", 0.9423, 0.0792, 0.875], ["N", 0.1787, 0.3764, 0.511], ["O", 0.1354, 0.2675, 0.918], ["O", 0.9073, 0.1902, 0.6567], ["Al", 0.6417, 0.5461, 0.4177], ["Al", 0.3597, 0.8542, 0.8524], ["Ta", 0.2902, 0.5338, 0.0952], ["Al", 0.8649, 0.7254, 0.3497], ["Al", 0.439, 0.059, 0.8949], ["Al", 0.565, 0.4295, 0.6603], ["O", 0.9742, 0.227, 0.131], ["O", 0.9556, 0.744, 0.4794], ["O", 0.0236, 0.8832, 0.9667], ["Ta", 0.4837, 0.6961, 0.2182], ["Al", 0.2068, 0.7621, 0.2512], ["O", 0.9995, 0.9768, 0.2108], ["O", 0.9048, 0.4502, 0.1094], ["Al", 0.507, 0.9037, 0.5697], ["O", 0.3353, 0.7347, 0.3333], ["N", 0.6789, 0.0495, 0.2146], ["O", 0.4373, 0.502, 0.7074], ["O", 0.8865, 0.5503, 0.7939], ["O", 0.5067, 0.2888, 0.6207], ["Al", 0.3948, 0.2239, 0.7211], ["Ta", 0.2339, 0.0098, 0.655], ["O", 0.337, 0.089, 0.7787], ["O", 0.7205, 0.9835, 0.874], ["O", 0.5703, 0.0583, 0.6383], ["Ta", 0.873, 0.19, 0.4954], ["O", 0.9273, 0.7069, 0.2156], ["O", 0.5459, 0.161, 0.3859], ["Ta", 0.1315, 0.2409, 0.0807], ["Ta", 0.5337, 0.0044, 0.2878], ["O", 0.7369, 0.5937, 0.9376], ["O", 0.1995, 0.5434, 0.7063], ["O", 0.3588, 0.9461, 0.5743], ["O", 0.6203, 0.5412, 0.5689], ["O", 0.5977, 0.6669, 0.7858], ["N", 0.9023, 0.0544, 0.3958]]}, "structure_after_r2scan": {"lattice_angstrom": [[11.602, -0.186, -0.223], [-0.186, 11.482, -0.286], [-0.223, -0.286, 11.284]], "sites_fractional": [["O", 0.1227, 0.1235, 0.7133], ["O", 0.07, 0.6936, 0.7729], ["O", 0.6156, 0.625, 0.156], ["O", 0.5519, 0.0791, 0.0051], ["Al", 0.0861, 0.9496, 0.0982], ["Al", 0.4637, 0.6057, 0.827], ["Al", 0.7586, 0.6794, 0.8136], ["Al", 0.6002, 0.281, 0.2992], ["O", 0.8583, 0.7923, 0.8599], ["O", 0.7722, 0.6795, 0.6563], ["O", 0.3498, 0.7089, 0.8196], ["Al", 0.5797, 0.1773, 0.5427], ["O", 0.3519, 0.9614, 0.9673], ["O", 0.6816, 0.4137, 0.7641], ["Al", 0.0576, 0.9929, 0.3741], ["Ta", 0.0021, 0.1979, 0.792], ["Al", 0.6079, 0.7027, 0.6327], ["O", 0.3719, 0.676, 0.0933], ["O", 0.5218, 0.8494, 0.1995], ["Al", 0.1932, 0.3825, 0.8368], ["O", 0.4638, 0.7479, 0.5774], ["Al", 0.8767, 0.9417, 0.9198], ["O", 0.0143, 0.6443, 0.0105], ["Al", 0.4113, 0.4441, 0.3638], ["O", 0.2151, 0.7212, 0.5573], ["O", 0.396, 0.0452, 0.2209], ["Al", 0.0385, 0.4373, 0.4514], ["O", 0.5651, 0.4153, 0.372], ["O", 0.2128, 0.8709, 0.1416], ["O", 0.4843, 0.2273, 0.8657], ["O", 0.547, 0.9351, 0.4268], ["O", 0.7489, 0.3073, 0.2676], ["O", 0.0593, 0.3799, 0.7582], ["Al", 0.0381, 0.5297, 0.7244], ["O", 0.2345, 0.4864, 0.9485], ["O", 0.0134, 0.4971, 0.3121], ["O", 0.5469, 0.6545, 0.3774], ["O", 0.528, 0.2763, 0.1567], ["O", 0.7749, 0.8359, 0.319], ["Al", 0.0981, 0.7967, 0.4942], ["Ta", 0.8237, 0.3094, 0.1246], ["Al", 0.999, 0.743, 0.9025], ["O", 0.1208, 0.8363, 0.35], ["Ta", 0.8017, 0.4371, 0.8772], ["N", 0.7396, 0.1905, 0.033], ["O", 0.1052, 0.9495, 0.5392], ["O", 0.3553, 0.5292, 0.4843], ["O", 0.7832, 0.5997, 0.4204], ["Al", 0.3531, 0.6859, 0.4821], ["O", 0.7174, 0.2347, 0.5174], ["Ta", 0.0021, 0.5727, 0.1585], ["Al", 0.6284, 0.5456, 0.0241], ["Ta", 0.2399, 0.2383, 0.4453], ["O", 0.4958, 0.5289, 0.9503], ["N", 0.1695, 0.6161, 0.186], ["O", 0.9797, 0.528, 0.5728], ["O", 0.4015, 0.5143, 0.2311], ["O", 0.3089, 0.1663, 0.5755], ["Al", 0.697, 0.036, 0.0341], ["Al", 0.2929, 0.4583, 0.621], ["N", 0.6947, 0.3989, 0.023], ["Ta", 0.5876, 0.2593, 0.0083], ["O", 0.2159, 0.3636, 0.146], ["Al", 0.2147, 0.7047, 0.7217], ["O", 0.8243, 0.9553, 0.069], ["O", 0.9479, 0.3118, 0.4399], ["O", 0.2345, 0.8756, 0.7525], ["O", 0.4921, 0.9341, 0.8087], ["Ta", 0.8268, 0.9688, 0.2512], ["O", 0.8824, 0.3007, 0.8703], ["N", 0.1771, 0.0876, 0.0929], ["O", 0.6385, 0.8583, 0.6396], ["Al", 0.3023, 0.9936, 0.1088], ["Al", 0.6309, 0.9669, 0.7512], ["O", 0.296, 0.3415, 0.7357], ["O", 0.1418, 0.123, 0.3698], ["Al", 0.8708, 0.6301, 0.5569], ["O", 0.3569, 0.3014, 0.3588], ["O", 0.947, 0.0742, 0.8723], ["N", 0.1771, 0.3759, 0.5071], ["O", 0.1307, 0.2621, 0.9214], ["O", 0.9105, 0.1736, 0.6482], ["Al", 0.638, 0.5472, 0.4217], ["Al", 0.363, 0.8601, 0.8461], ["Ta", 0.2825, 0.5329, 0.1052], ["Al", 0.8545, 0.7168, 0.3516], ["Al", 0.4437, 0.0658, 0.8907], ["Al", 0.5637, 0.4357, 0.6644], ["O", 0.9704, 0.2321, 0.1407], ["O", 0.952, 0.7402, 0.4823], ["O", 0.0248, 0.887, 0.9673], ["Ta", 0.4883, 0.6925, 0.224], ["Al", 0.2141, 0.7652, 0.25], ["O", 0.9988, 0.9638, 0.2201], ["O", 0.9137, 0.4459, 0.0704], ["Al", 0.5022, 0.906, 0.5674], ["O", 0.341, 0.7381, 0.3361], ["N", 0.6839, 0.043, 0.2143], ["O", 0.4358, 0.506, 0.7044], ["O", 0.8979, 0.5444, 0.798], ["O", 0.506, 0.2911, 0.6231], ["Al", 0.3934, 0.2292, 0.7188], ["Ta", 0.2348, 0.01, 0.6514], ["O", 0.3384, 0.0942, 0.7764], ["O", 0.7259, 0.9849, 0.8743], ["O", 0.5709, 0.0626, 0.6405], ["Ta", 0.8662, 0.189, 0.491], ["O", 0.9133, 0.6891, 0.2177], ["O", 0.5489, 0.1634, 0.3841], ["Ta", 0.1233, 0.2378, 0.0867], ["Ta", 0.5382, 0.0028, 0.2847], ["O", 0.7437, 0.5967, 0.9408], ["O", 0.1991, 0.5467, 0.703], ["O", 0.3555, 0.9484, 0.5678], ["O", 0.6106, 0.5459, 0.5721], ["O", 0.5973, 0.6793, 0.788], ["N", 0.8996, 0.0486, 0.3979]]}, "run_times": ["r²SCAN and HSE06 on the channel's crystal in our DFT code (4 atoms): 11 s on 16 vCPUs (Intel Xeon).", "melt and quench of the insulator on the channel with PET-MAD, 10 runs (296 atoms): 775 to 1,943 s each on 16 vCPUs (AMD EPYC, Intel Xeon).", "r²SCAN relaxation of the stack in our DFT code, 10 runs (386 atoms): 310 to 658 s each on 16 vCPUs (AMD EPYC, Intel Xeon).", "melt, quench and vibrations of the glass with PET-MAD, on its energy's gradient, 6 runs (117 atoms): 4,032 to 4,172 s each on 4 vCPUs (AMD EPYC).", "r²SCAN relaxation of the glass in our DFT code, 6 runs (117 atoms): 102 to 242 s each on 16 vCPUs (AMD EPYC, Intel Xeon).", "levels of the glass in our DFT code, once with HSE06 and twice with dielectric-dependent PBE0, 6 runs (117 atoms): 168 to 383 s each on 16 vCPUs (AMD EPYC, Intel Xeon)."]}